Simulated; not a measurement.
{"formula": "SrO", "space_group": "Fm-3m", "property": "the electronic permittivity and Born charges in a chosen functional, on the same structure", "method": {"name": "the electrons' response, starting from the crystal as relaxed in r²SCAN", "program": "our DFT code", "settings": {"functional": "hse06"}, "run_in": "HSE06", "as_run": ["Our DFT code calculated the response to a field by perturbation theory in HSE06, on the structure from r²SCAN."], "by_quantity": ["birefringence: HSE06, on the structure from r²SCAN, of the electrons alone, at long wavelengths; in size", "electronic permittivity: HSE06, on the structure from r²SCAN", "refractive index: HSE06, on the structure from r²SCAN, of the electrons alone, at long wavelengths"], "in_general": "Perturbation theory in the chosen functional, with no U, gives the electrons' response to a uniform field, with local fields and exchange and correlation. The structure and magnetic order stay the ground state's, so a difference between functionals is the electrons' alone. Against about 20 crystals' measurements, the mean permittivity in PBEsol was typically 10% high, in r²SCAN 4% high and in HSE06 2% off, more at narrow gaps. Our DFT code, or in a repeat VASP, gives the permittivity and the Born charges, and our own scripts impose the crystal's symmetry and the charges' sum rule, and take square roots for the indices."}, "notes": ["Our DFT code calculated the response to a field by perturbation theory in HSE06, on the structure from r²SCAN."], "structure": {"cell": {"a": 5.16}, "sites": [["Sr", "4a", 0, 0, 0], ["O", "4b", 0.5, 0.5, 0.5]], "relaxed_in": "r²SCAN", "starting_structure": "a measured one from the Crystallography Open Database"}, "values": {"electronic_permittivity_in_HSE06": 3.36, "refractive_index_in_HSE06": 1.834, "birefringence_in_HSE06": 0}, "notes_on_the_results": {"notes": ["Electronic permittivity ε∞, with the ions held: 3.36. Well below the gap and above the vibrations, the mean gives a refractive index of 1.834.", "Born charges in e, as means over directions: Sr +2.40, O −2.40."]}, "run_times": {"this_calculation": ["Our DFT code, HSE06 single point (2 atoms, 4×4×4 k-mesh): 4 s on 16 vCPUs (Intel Xeon).", "Our DFT code, HSE06 DFPT permittivity and Born charges with their ground state (2 atoms, 4×4×4 k-mesh, 6×6×6 k-mesh for the field's response in a reduced basis, 4×4×4 k-mesh for the exact exchange in that response): 16 s on 16 vCPUs (Intel Xeon).", "Together these used 5.3 vCPU-minutes."]}}